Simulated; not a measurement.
{"formula": "ScAgSi", "space_group": "P2_1/m", "property": "band gap", "method": {"name": "HSE06, without phonons or spin–orbit coupling", "program": "dft", "known_error": "In our tests HSE06 closed several narrow gaps, of up to 0.3 eV, and an optical one of 0.75 eV. A zero can also be false where the real crystal has a lower symmetry."}, "values": {"band_gap_eV": 0.0}, "structure": {"cell": {"a": 6.781, "b": 4.029, "c": 11.636, "beta": 90.19}, "sites": [["Sc", "2e", 0.0283, 0.25, 0.2084], ["Sc", "2e", 0.5289, 0.25, 0.1228], ["Sc", "2e", 0.6594, 0.25, 0.4179], ["Ag", "2e", 0.0032, 0.25, 0.5894], ["Ag", "2e", 0.1439, 0.25, 0.9595], ["Ag", "2e", 0.6315, 0.25, 0.7058], ["Si", "2e", 0.2558, 0.25, 0.4163], ["Si", "2e", 0.2604, 0.25, 0.7506], ["Si", "2e", 0.7486, 0.25, 0.9166]], "relaxed_in": "r²SCAN", "starting_structure": "a calculated one from the Alexandria database"}, "ground_state": {"method": "r²SCAN", "program": "dft", "energy_above_hull_meV_per_atom": 22, "band_gap_eV": 0.0, "magnetic_order": "none"}, "notes_on_the_results": {"notes": ["The valence and conduction bands overlap, by at least 0.37 eV.", "The remaining notes are on the crystal's structure and ground state.", "Another structure of this formula, one built by analogy with a form of ScAgGe, in space group P-62m, lies 8 meV per atom below the crystal."]}, "run_times": {"this_property": ["HSE06 single point with band energies (18 atoms, 48 k-points, bands at 5 k-points): 24 s on 16 vCPUs (AMD EPYC)."]}}